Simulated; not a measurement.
{"formula": "Mg4SnSi", "space_group": "P4/mmm", "property": "Mössbauer parameters", "of": {"nucleus": "119Sn"}, "method": {"name": "r²SCAN", "program": "dft", "known_error": "In our tests its isomer shifts missed 27 measured ones by 0.12 mm/s on average, and its splittings were typically a quarter off, and too large for tin(II)."}, "notes": ["The parameters are for atoms at rest. Velocities are for the γ ray of 23.87 keV. The splitting has the sign of eQVzz, for the excited level's tabulated quadrupole moment Q of −132 mb (Stone, IAEA, INDC(NDS)-0833, 2021).", "The isomer shift is against CaSnO₃ or SnO₂, from the density at the nucleus by a straight line that is fitted to the measured shifts of 27 sites. How well it ranks similar crystals hasn't been tested.", "Spin–orbit coupling is left out, which can move the gradients at and beside Sn. In our tests it moved some heavy elements' by next to nothing, and Bi's in Bi₂Se₃ by over half.", "The remaining notes are on the crystal's structure and ground state.", "The ground state's two gaps alone don't show whether spin–orbit coupling has inverted the bands."], "caution": "The crystal's structure or ground state is in some doubt; see the notes after the results.", "values": {"sites": {"Sn": {"isomer_shift_mm_per_s": 1.7, "quadrupole_splitting_mm_per_s": -0.29, "Vzz_1e21_V_per_m2": 3.45, "asymmetry": 0, "Vzz_axis": "along c"}}}, "structure": {"cell": {"a": 4.624, "c": 6.581}, "sites": [["Mg", "4i", 0, 0.5, 0.2607], ["Sn", "1a", 0, 0, 0], ["Si", "1d", 0.5, 0.5, 0.5]], "relaxed_in": "r²SCAN", "starting_structure": "a calculated one from the Alexandria database"}, "ground_state": {"method": "r²SCAN", "program": "dft", "energy_above_hull_meV_per_atom": 20, "magnetic_order": "none"}, "notes_on_the_results": {"notes": ["By Löwdin's projections, Sn's valence shell holds 1.69 s and 4.75 p electrons, of which the p orbital along the axis of Vzz holds 1.56 electrons, and the two across it 1.59 each on average. These counts move charge from anions to cations, so they compare only between sites with like neighbours, and to about 0.03 electron. In our tests an imbalance of under 0.2 electron followed the gradient poorly. In a few test crystals an s electron was worth about +3.6 mm/s of shift, and a p electron −0.4.", "The remaining notes are on the crystal's structure and ground state.", "In r²SCAN, a gap as narrow as this crystal's is often half the real one, or less."]}, "run_times": {"this_property": ["r²SCAN single point with electric field gradients (6 atoms, 256 k-points): 5 s on 4 vCPUs (AMD EPYC).", "r²SCAN single point (6 atoms, 256 k-points): 7 s on 4 vCPUs (AMD EPYC).", "Together these used 48 vCPU-seconds."]}}